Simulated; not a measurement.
{"formula": "Li2BaPtCl8", "space_group": "P-1", "property": "effective masses", "method": {"name": "r²SCAN+rVV10 without spin–orbit coupling or phonons, as the bare bands' conductivity masses, averaged over each edge's carriers at 300 K", "program": "The DFT code and BoltzTraP2 26.3.1"}, "notes": ["A carrier's mass is the harmonic mean over directions.", "The distance to the next band is the least at one k-point, among the states within 0.1 eV of the edge.", "Spin–orbit coupling on its heavy atoms can change the masses markedly.", "Coordinates of k are in the reciprocal axes of the conventional cell.", "The remaining notes are on the crystal's structure and ground state.", "In our tests on compounds of Rh, Ir, Pd, Pt or Au with oxygen or a halogen, the gap in r²SCAN+rVV10 was typically 30 to 50% narrower than HSE06's, which may itself be too wide."], "caution": "Some of these results are doubtful; see the notes after them.", "structure": {"cell": {"a": 5.963, "b": 6.527, "c": 7.775, "alpha": 72.35, "beta": 84.08, "gamma": 87.48}, "sites": [["Li", "2i", 0.4839, 0.5178, 0.7932], ["Ba", "1a", 0, 0, 0], ["Pt", "1g", 0, 0.5, 0.5], ["Cl", "2i", 0.0565, 0.5167, 0.7879], ["Cl", "2i", 0.1848, 0.8266, 0.3751], ["Cl", "2i", 0.3295, 0.2963, 0.5016], ["Cl", "2i", 0.484, 0.777, 0.9453]], "relaxed_in": "r²SCAN+rVV10", "starting_structure": "a calculated one from the Alexandria database"}, "values": {"electron_mass_mₑ": 1.0, "electron_masses_by_direction_mₑ": {"along c": 0.37, "at 18° from the normal to the bc plane": 7.2, "at 18° from the normal to the ac plane": 17}, "electron_density_of_states_mass_mₑ": 3.1, "effective_density_of_conduction_states_at_300_K_per_cm3": 1.3e+20, "conduction_bottom_at": "Γ", "distance_to_the_next_conduction_band_eV": 0.51, "hole_mass_mₑ": 3.3, "hole_masses_by_direction_mₑ": {"at 16° from b": 2.3, "at 14° from the normal to the bc plane": 2.7, "at 17° from the normal to the ab plane": 9.3}, "hole_density_of_states_mass_mₑ": 3.5, "effective_density_of_valence_states_at_300_K_per_cm3": 1.7e+20, "valence_top_at": "zone-boundary point k = (0.5, 0.5, 0.5)", "distance_to_the_next_valence_band_eV": 0.12}, "ground_state": {"method": "r²SCAN+rVV10", "program": "dft", "energy_above_hull_meV_per_atom": 75, "magnetic_order": "none"}, "notes_on_the_results": {"notes": ["HSE06 puts the valence top at Γ, so the holes' masses may differ from these."], "on_the_method": {"known_error": "We have no test on bands as narrow as its holes', whose masses depend strongly on the functional, and whose real carriers often hop as small polarons."}}, "run_times": {"this_property": ["r²SCAN+rVV10 single point with band energies, 5 runs (12 atoms, 36 k-points): from 8 s to 19 s (both of those: bands at 320 k-points) on 16 vCPUs, summing to 57 s.", "BoltzTraP2, band interpolation and Boltzmann transport (12 atoms, 4 bands, 631 irreducible k-points): 7 s on 4 vCPUs (Intel Xeon).", "Together these used 16 vCPU-minutes."]}}